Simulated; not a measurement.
{"formula": "Ba7AgAu4", "space_group": "Cm", "property": "Bader charges", "method": {"name": "r²SCAN, with Bader's analysis of the density", "program": "our DFT code", "known_error": "In our tests on over 100 crystals, our DFT code's and VASP's mean charges of an element differed by 0.01 e in the median, and by about 0.3 e at most, in perchlorates, where our DFT code's match a calculation with all the electrons."}, "notes": ["Sites are numbered by element in the order of the structure's list, and are given only where an element's atoms differ by 0.05 e or more.", "A Bader charge is not an oxidation state: in a salt it's usually smaller, and in an alloy it also counts how the atoms share the space.", "Our own script averages the atoms' charges, and gives any maximum of the density on a bond between two like atoms of a non-metal or metalloid to those atoms.", "Electrons between the atoms, as in an electride, count as an atom's unless the density has a maximum there.", "The values leave out spin–orbit coupling."], "structure": {"cell": {"a": 15.637, "b": 4.597, "c": 14.186, "beta": 104.04}, "sites": [["Ba", "2a", 0, 0, 0], ["Ba", "2a", 0.083, 0, 0.572], ["Ba", "2a", 0.2949, 0, 0.4301], ["Ba", "2a", 0.3878, 0, 0.736], ["Ba", "2a", 0.5415, 0, 0.2796], ["Ba", "2a", 0.6957, 0, 0.8349], ["Ba", "2a", 0.7782, 0, 0.1387], ["Ag", "2a", 0.9225, 0, 0.3621], ["Au", "2a", 0.0416, 0, 0.7859], ["Au", "2a", 0.1579, 0, 0.2081], ["Au", "2a", 0.3399, 0, 0.9694], ["Au", "2a", 0.7428, 0, 0.6035]], "relaxed_in": "r²SCAN", "starting_structure": "a calculated one from the Alexandria database"}, "values": {"mean_charges_e": {"Ba": 1.11, "Ag": -1.38, "Au": -1.59}, "charges_of_unlike_sites_e": {"Ba1": 1.07, "Ba2": 1.07, "Ba3": 1.12, "Ba4": 1.13, "Ba5": 1.09, "Ba6": 1.13, "Ba7": 1.13, "Au1": -1.54, "Au2": -1.57, "Au3": -1.62, "Au4": -1.63}, "mean_basin_volumes_Å3": {"Ba": 35.6, "Ag": 48.8, "Au": 49.1}}, "ground_state": {"method": "r²SCAN", "program": "our DFT code", "energy_above_hull_meV_per_atom": 33, "magnetic_order": "none"}, "run_times": {"this_property": ["Our DFT code, r²SCAN single point with Bader charges (12 atoms, 225 k-points): 43 s on 16 vCPUs (AMD EPYC)."]}}